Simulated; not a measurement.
{"formula": "Fe5Al6", "space_group": "Immm", "property": "surface energy and work function", "of": {"face": "(1 2 3)", "termination": "Fe2Al3, with Fe at 0.14 Å beneath it as cut"}, "method": {"name": "r²SCAN on a slab", "program": "dft", "known_error": "In our r²SCAN tests on four faces of Fe and Ni, work functions were 0.25 to 1.0 eV too low, and Fe's mean surface energy matched measurement; other magnets' are untested."}, "notes": ["The slab was started in the crystal's magnetic order, and no other was tried at the face.", "The surface stress is rough: in our test on one face of a metal, it went from 0.8 to 1.9 N/m with the mesh and the thickness.", "The moments are sizes, for each element's outermost atoms, however deep those lie. Each is within a sphere whose radius is about 0.4 of its atom's shortest bond, so a change in that bond at the face changes the value by that alone.", "The slab is bare and stoichiometric. A learned potential (PET-OMat) chose its cut and starting positions, from which r²SCAN relaxed it. A reconstruction may have been missed, and no other thickness was tried.", "The remaining notes are on the crystal's structure and ground state.", "r²SCAN puts the magnetic metals Cr, Fe and Co too low in energy beside many of their compounds, so one that has been made can seem unstable, most of all where that element is among its competing phases.", "r²SCAN can give a metal moments that are too large, or that the real one lacks, and can choose the wrong order."], "caution": "The crystal's structure or ground state is in some doubt; see the notes after the results.", "structure": {"cell": {"a": 3.947, "b": 6.46, "c": 11.449}, "sites": [["Fe", "2a", 0, 0, 0], ["Fe", "4i", 0, 0, 0.3117], ["Fe", "4j", 0.5, 0, 0.1483], ["Al", "4h", 0, 0.2058, 0.5], ["Al", "8l", 0, 0.2752, 0.1626]], "relaxed_in": "r²SCAN", "starting_structure": "a calculated one from the Alexandria database", "slab": {"atoms": 132, "thickness_A": 12.5, "surface_cell": {"a": 11.85, "b": 12.73, "gamma": 67.8}}}, "values": {"surface_energy_J_per_m2": 1.68, "work_function_eV": 4.6, "tensile_surface_stress_averaged_over_directions_N_per_m": 2.0, "outer_atoms_move_out_from_slab_middle_A": {"Fe": {"least": -0.24, "greatest": 0.03}, "Al": {"least": 0.05, "greatest": 0.15}}, "moment_within_spheres_of_topmost_atoms_μB": {"Fe": 2.61}, "their_moment_within_spheres_in_the_crystal_μB": {"Fe": {"least": 1.78, "greatest": 2.47}}}, "ground_state": {"method": "r²SCAN", "program": "dft", "energy_above_hull_meV_per_atom": 48, "magnetic_order": "antiferromagnetic"}, "notes_on_the_results": {"notes": ["The cut breaks 28.6 Fe–Al (2.45 to 2.74 Å), 12.9 Al–Al (2.66 to 2.91 Å) and 5.7 Fe–Fe (2.60 to 2.72 Å) bonds per nm², for the two new faces together.", "The remaining notes are on the crystal's structure and ground state.", "In its magnetic order, a distortion shifts atoms by up to 0.03 Å, which is averaged out in the structure that is given."]}, "run_times": {"this_property": ["The learned potential PET-OMat, first guess at the structure, which DFT may not use (22 atoms): 9 s on 4 vCPUs (AMD EPYC).", "The learned potential PET-OMat, screening and relaxations of candidate slabs, 5 runs: from 13 s (at most 96 atoms) to 4.0 min (at most 96 atoms, 9 faces) on 16 vCPUs (AMD EPYC), summing to 11 min.", "r²SCAN relaxation in a fixed cell, 3 runs (spin-polarised, cell with vacuum): from 62 s (44 atoms, 30 k-points, 6 steps) to 4.5 min (132 atoms, 9 k-points, 6 steps) on 16 vCPUs (AMD EPYC), summing to 9.8 min.", "r²SCAN single point, 6 runs (spin-polarised): from 79 s (44 atoms, 70 k-points, cell with vacuum) to 7.3 min (132 atoms, 25 k-points, cell with vacuum) on 16 vCPUs (AMD EPYC), summing to 21 min.", "Together these used 11 vCPU-hours.", "These runs were for 3 cuts of its faces together."]}}